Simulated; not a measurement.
{"formula": "InRh3Te5", "space_group": "P2/m", "property": "electric field gradients and quadrupole couplings", "method": {"name": "r²SCAN", "program": "dft", "known_error": "In our tests on 74 crystals, 83 quadrupole couplings of various elements lay typically 10% from the measured ones, and within 25% four times in five, though small ones can be far off."}, "notes": ["The gradients are for atoms at rest. Vzz is the tensor's principal value of largest size. A coupling is the size of eQVzz/h, for the isotope's tabulated quadrupole moment Q (Stone, IAEA, INDC(NDS)-0833, 2021). A site's number counts its element's sites in the structure's order.", "Spin–orbit coupling is left out, which can move the gradients at and beside In and Te. In our tests it moved some heavy elements' by next to nothing, and Bi's in Bi₂Se₃ by over half."], "caution": "Some of these results are doubtful; see the notes after them.", "structure": {"cell": {"a": 5.46, "b": 3.981, "c": 19.497, "beta": 91.43}, "sites": [["In", "2m", 0.2318, 0, 0.2133], ["Rh", "1a", 0, 0, 0], ["Rh", "1h", 0.5, 0.5, 0.5], ["Rh", "2m", 0.0077, 0, 0.664], ["Rh", "2n", 0.4732, 0.5, 0.837], ["Te", "2m", 0.1981, 0, 0.8776], ["Te", "2m", 0.2188, 0, 0.5432], ["Te", "2n", 0.2728, 0.5, 0.7156], ["Te", "2n", 0.2851, 0.5, 0.0472], ["Te", "2n", 0.2853, 0.5, 0.3744]], "relaxed_in": "r²SCAN", "starting_structure": "a guess, made by putting other elements into another crystal's structure, and relaxing or resizing it with learned potentials"}, "values": {"sites": {"In": {"Vzz_1e21_V_per_m2": -10.4, "asymmetry": 0.51, "Vzz_axis": "at 22° to its shortest bond (to Rh)", "isotope": "115In", "quadrupole_coupling_size_MHz": 194, "highest_NQR_line_MHz": 31.7}, "Rh1": {"Vzz_1e21_V_per_m2": 1.04, "asymmetry": 0.87}, "Rh2": {"Vzz_1e21_V_per_m2": -3.98, "asymmetry": 0.84}, "Rh3": {"Vzz_1e21_V_per_m2": 2.25, "asymmetry": 0.68}, "Rh4": {"Vzz_1e21_V_per_m2": -2.7, "asymmetry": 0.31}, "Te1": {"Vzz_1e21_V_per_m2": -20.1, "asymmetry": 0.14}, "Te2": {"Vzz_1e21_V_per_m2": 33.6, "asymmetry": 0.17}, "Te3": {"Vzz_1e21_V_per_m2": 31.6, "asymmetry": 0.15}, "Te4": {"Vzz_1e21_V_per_m2": 26.8, "asymmetry": 0.06}, "Te5": {"Vzz_1e21_V_per_m2": -21.0, "asymmetry": 0.75}}}, "ground_state": {"method": "r²SCAN", "program": "dft", "energy_above_hull_meV_per_atom": 0, "magnetic_order": "none"}, "notes_on_the_results": {"notes": ["By Löwdin's projections, In's p orbital along the axis of Vzz holds 0.71 electrons, and the two across it 0.58 each on average. These counts move charge from anions to cations, so they compare only between sites with like neighbours, and to about 0.03 electron. In our tests an imbalance of under 0.2 electron followed the gradient poorly.", "At Rh1, Rh2, Rh3, Rh4, Te1, Te2, Te3, Te4 and Te5, a coarser mesh of k-points may change the gradient by up to a quarter, or by 0.04 × 10²¹ V/m² where it is small.", "Where the asymmetry is near 1, Vzz's sign and axis say little."]}, "run_times": {"this_property": ["r²SCAN single point with electric field gradients, 2 runs (18 atoms): 47 s (448 k-points) and 47 s (224 k-points) on 16 vCPUs.", "r²SCAN single point (18 atoms, 224 k-points): 53 s on 16 vCPUs (Intel Xeon).", "Together these used 39 vCPU-minutes."]}}